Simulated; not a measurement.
{"material": "amorphous Ti₀.₇B₀.₃O₁.₅₉N₀.₁₈ on GaN", "family": "amorphous insulators on GaN and silicon carbide", "design": {"channel": "GaN", "host": "Ti", "guest": "B", "share": 0.3, "nitrogen": 0.1}, "what": "one periodic stack of amorphous Ti₀.₇B₀.₃O₁.₅₉N₀.₁₈ and GaN(0001), with two interfaces", "formula": "Ga120Ti30B13H18N129O75", "method": "Quenched from the melt with the learned potential PET-MAD, and partly relaxed in r²SCAN with the channel's inner planes held. The barriers use this stack's line-up, HSE06 edges for the channel, and dielectric-dependent PBE0 edges for the vibrating glass. The channel is two mirrored halves, whose backs are capped with hydrogen and face each other across a gap.", "check_against_measurements": {"summary": "Barriers for holes were compared with 18 photoemission values from three groups, mostly of simple oxides on GaN. A change of insulator within one group's values was 0.63 eV off, against 1.03 eV for predicting no change, but among the metal oxides alone it was hardly better than predicting no change. Barriers for electrons failed the same check (1.6 eV off, no better than no change), and oxynitrides, the interface's own dipole and the other properties are unchecked.", "properties": {"barrier for holes": {"bar": "missed, with an error in a change of 0.63 eV, where 0.5 was allowed and predicting no change gives 1.03", "least_change_taken_as_resolved": "0.65 eV"}}, "failed": {"barrier for electrons": "an error in a change of 1.63 eV, against a bar of 0.50 and 1.60 for predicting no change"}}, "known_limit": "Against 12 measured cases on GaN and SiC, ten of this method's conduction edges were within about 0.8 eV, as often high as low. MgO's was about 3 eV too low, and that of an oxide of Al and Ti 1.5 eV too high. So a change in the barrier for electrons between insulators was no better than predicting none.", "caveats": ["By our own rule, a cell is partly crystallised if its cations' strongest Bragg peak is over half a perfect crystal's. Glassy ones have 0.15 to 0.4 of it, and some lie between.", "The hybrid's gaps of these glasses can miss those of real films by about 2 eV either way. Silica's is 9.9 eV against a measured 8.9 (Afanas'ev and Stesmans, 2000), and MgO's barriers on GaN are 2.3 eV for holes and 0.1 for electrons, against a measured 1.2 and 2.8 (Supardan and colleagues, 2019)."], "against_photoemission": "This very pair wasn't compared. In the check's TiO₂ on GaN, the insulator's conduction edge over the channel's valence edge is 0.53 eV above one group's measured value, and the barrier for holes is 0.34 eV above one group's measured value. Nitrogen moves the valence edge, and this design may miss by another amount.", "quench_ps": 13.8, "partly_crystallised": false, "strongest_bragg_peak_of_the_cations": 0.19, "barriers_ev": {"electrons": 0.498, "holes": 0.99}, "r2scan_gap_at_one_k_point_ev": 1.692, "largest_force_left_ev_angstrom": 0.075, "structure_from_learned_potential": {"lattice_angstrom": [[9.567, 5.524, 0.0], [-9.567, 5.524, 0.0], [0.0, 0.0, 46.903]], "sites_fractional": [["Ga", 0.9997, 0.5029, 0.5977], ["Ga", 0.1636, 0.8342, 0.5973], ["Ga", 0.0013, 0.0031, 0.5958], ["Ga", 0.1702, 0.3351, 0.5999], ["Ga", 0.3304, 0.6682, 0.5947], ["Ga", 0.3329, 0.1666, 0.5968], ["Ga", 0.5037, 0.508, 0.6004], ["Ga", 0.6649, 0.8411, 0.5983], ["Ga", 0.4988, 0.0036, 0.5976], ["Ga", 0.6689, 0.339, 0.5964], ["Ga", 0.8422, 0.6773, 0.5997], ["Ga", 0.8369, 0.1737, 0.6], ["N", 0.1631, 0.667, 0.5835], ["N", 0.3325, 0.0004, 0.584], ["N", 0.1699, 0.171, 0.5834], ["N", 0.3357, 0.5005, 0.5847], ["N", 0.4985, 0.8382, 0.5834], ["N", 0.5004, 0.3392, 0.5856], ["N", 0.6708, 0.6741, 0.5863], ["N", 0.8328, 0.0054, 0.5852], ["N", 0.6684, 0.171, 0.5843], ["N", 0.8333, 0.5063, 0.5844], ["N", 0.001, 0.8383, 0.5826], ["N", 0.0042, 0.3363, 0.5853], ["Ga", 0.1656, 0.6665, 0.5423], ["Ga", 0.3331, 0.9996, 0.5426], ["Ga", 0.1672, 0.1677, 0.5425], ["Ga", 0.3336, 0.4987, 0.5431], ["Ga", 0.5003, 0.8345, 0.5423], ["Ga", 0.4999, 0.3347, 0.5432], ["Ga", 0.6676, 0.6676, 0.5439], ["Ga", 0.833, 0.0009, 0.5432], ["Ga", 0.6673, 0.167, 0.5429], ["Ga", 0.8337, 0.5016, 0.5429], ["Ga", 0.9998, 0.8335, 0.5422], ["Ga", 0.0008, 0.3333, 0.5435], ["N", 0.0, 0.5, 0.5292], ["N", 0.1667, 0.8333, 0.5292], ["N", 0.0, 0.0, 0.5292], ["N", 0.1667, 0.3333, 0.5292], ["N", 0.3333, 0.6667, 0.5292], ["N", 0.3333, 0.1667, 0.5292], ["N", 0.5, 0.5, 0.5292], ["N", 0.6667, 0.8333, 0.5292], ["N", 0.5, 0.0, 0.5292], ["N", 0.6667, 0.3333, 0.5292], ["N", 0.8333, 0.6667, 0.5292], ["N", 0.8333, 0.1667, 0.5292], ["Ga", 0.0, 0.5, 0.4875], ["Ga", 0.1667, 0.8333, 0.4875], ["Ga", 0.0, 0.0, 0.4875], ["Ga", 0.1667, 0.3333, 0.4875], ["Ga", 0.3333, 0.6667, 0.4875], ["Ga", 0.3333, 0.1667, 0.4875], ["Ga", 0.5, 0.5, 0.4875], ["Ga", 0.6667, 0.8333, 0.4875], ["Ga", 0.5, 0.0, 0.4875], ["Ga", 0.6667, 0.3333, 0.4875], ["Ga", 0.8333, 0.6667, 0.4875], ["Ga", 0.8333, 0.1667, 0.4875], ["N", 0.1667, 0.6667, 0.4738], ["N", 0.3333, 1.0, 0.4738], ["N", 0.1667, 0.1667, 0.4738], ["N", 0.3333, 0.5, 0.4738], ["N", 0.5, 0.8333, 0.4738], ["N", 0.5, 0.3333, 0.4738], ["N", 0.6667, 0.6667, 0.4738], ["N", 0.8333, 1.0, 0.4738], ["N", 0.6667, 0.1667, 0.4738], ["N", 0.8333, 0.5, 0.4738], ["N", 0.0, 0.8333, 0.4738], ["N", 1.0, 0.3333, 0.4738], ["Ga", 0.1667, 0.6667, 0.4321], ["Ga", 0.3333, 1.0, 0.4321], ["Ga", 0.1667, 0.1667, 0.4321], ["Ga", 0.3333, 0.5, 0.4321], ["Ga", 0.5, 0.8333, 0.4321], ["Ga", 0.5, 0.3333, 0.4321], ["Ga", 0.6667, 0.6667, 0.4321], ["Ga", 0.8333, 1.0, 0.4321], ["Ga", 0.6667, 0.1667, 0.4321], ["Ga", 0.8333, 0.5, 0.4321], ["Ga", 0.0, 0.8333, 0.4321], ["Ga", 1.0, 0.3333, 0.4321], ["N", 0.0, 0.5, 0.4184], ["N", 0.1667, 0.8333, 0.4184], ["N", 0.0, 0.0, 0.4184], ["N", 0.1667, 0.3333, 0.4184], ["N", 0.3333, 0.6667, 0.4184], ["N", 0.3333, 0.1667, 0.4184], ["N", 0.5, 0.5, 0.4184], ["N", 0.6667, 0.8333, 0.4184], ["N", 0.5, 0.0, 0.4184], ["N", 0.6667, 0.3333, 0.4184], ["N", 0.8333, 0.6667, 0.4184], ["N", 0.8333, 0.1667, 0.4184], ["Ga", 0.0, 0.5, 0.3767], ["Ga", 0.1667, 0.8333, 0.3767], ["Ga", 0.0, 0.0, 0.3767], ["Ga", 0.1667, 0.3333, 0.3767], ["Ga", 0.3333, 0.6667, 0.3767], ["Ga", 0.3333, 0.1667, 0.3767], ["Ga", 0.5, 0.5, 0.3767], ["Ga", 0.6667, 0.8333, 0.3767], ["Ga", 0.5, 0.0, 0.3767], ["Ga", 0.6667, 0.3333, 0.3767], ["Ga", 0.8333, 0.6667, 0.3767], ["Ga", 0.8333, 0.1667, 0.3767], ["N", 0.1667, 0.6667, 0.3631], ["N", 0.3333, 1.0, 0.3631], ["N", 0.1667, 0.1667, 0.3631], ["N", 0.3333, 0.5, 0.3631], ["N", 0.5, 0.8333, 0.3631], ["N", 0.5, 0.3333, 0.3631], ["N", 0.6667, 0.6667, 0.3631], ["N", 0.8333, 1.0, 0.3631], ["N", 0.6667, 0.1667, 0.3631], ["N", 0.8333, 0.5, 0.3631], ["N", 0.0, 0.8333, 0.3631], ["N", 1.0, 0.3333, 0.3631], ["H", 0.3333, 1.0, 0.3413], ["H", 0.1667, 0.1667, 0.3413], ["H", 0.3333, 0.5, 0.3413], ["H", 0.5, 0.8333, 0.3413], ["H", 0.6667, 0.6667, 0.3413], ["H", 0.6667, 0.1667, 0.3413], ["H", 0.8333, 0.5, 0.3413], ["H", 0.0, 0.8333, 0.3413], ["H", 1.0, 0.3333, 0.3413], ["Ga", 0.9964, 0.5009, 0.0018], ["Ga", 0.1672, 0.8337, 0.0007], ["Ga", 0.0042, 0.0048, 0.9984], ["Ga", 0.1586, 0.3303, 0.0036], ["Ga", 0.3276, 0.6572, 0.9967], ["Ga", 0.3378, 0.1676, 0.0008], ["Ga", 0.4954, 0.4958, 0.0012], ["Ga", 0.675, 0.8244, 0.0009], ["Ga", 0.4905, 0.9919, 0.9987], ["Ga", 0.6628, 0.3333, 0.0005], ["Ga", 0.8257, 0.6752, 0.0011], ["Ga", 0.8243, 0.1588, 0.9991], ["N", 0.1685, 0.6658, 0.0133], ["N", 0.3317, 0.9994, 0.0151], ["N", 0.1697, 0.1673, 0.0141], ["N", 0.3279, 0.4962, 0.014], ["N", 0.5015, 0.8253, 0.0103], ["N", 0.4996, 0.3346, 0.0151], ["N", 0.657, 0.6574, 0.0169], ["N", 0.8338, 0.9975, 0.0132], ["N", 0.6594, 0.1614, 0.0125], ["N", 0.8295, 0.5054, 0.0126], ["N", 0.9993, 0.8358, 0.0128], ["N", 0.9875, 0.3284, 0.0147], ["Ga", 0.1681, 0.667, 0.055], ["Ga", 0.3337, 0.0004, 0.0557], ["Ga", 0.1675, 0.1661, 0.0555], ["Ga", 0.3334, 0.5005, 0.0554], ["Ga", 0.4999, 0.8318, 0.0539], ["Ga", 0.4999, 0.3337, 0.0559], ["Ga", 0.6654, 0.6654, 0.057], ["Ga", 0.834, 0.0, 0.055], ["Ga", 0.6655, 0.1655, 0.0546], ["Ga", 0.8323, 0.5008, 0.055], ["Ga", 0.0005, 0.8344, 0.0549], ["Ga", 0.9976, 0.3323, 0.0559], ["N", 0.0, 0.5, 0.069], ["N", 0.1667, 0.8333, 0.069], ["N", 0.0, 0.0, 0.069], ["N", 0.1667, 0.3333, 0.069], ["N", 0.3333, 0.6667, 0.069], ["N", 0.3333, 0.1667, 0.069], ["N", 0.5, 0.5, 0.069], ["N", 0.6667, 0.8333, 0.069], ["N", 0.5, 0.0, 0.069], ["N", 0.6667, 0.3333, 0.069], ["N", 0.8333, 0.6667, 0.069], ["N", 0.8333, 0.1667, 0.069], ["Ga", 0.0, 0.5, 0.1107], ["Ga", 0.1667, 0.8333, 0.1107], ["Ga", 0.0, 0.0, 0.1107], ["Ga", 0.1667, 0.3333, 0.1107], ["Ga", 0.3333, 0.6667, 0.1107], ["Ga", 0.3333, 0.1667, 0.1107], ["Ga", 0.5, 0.5, 0.1107], ["Ga", 0.6667, 0.8333, 0.1107], ["Ga", 0.5, 0.0, 0.1107], ["Ga", 0.6667, 0.3333, 0.1107], ["Ga", 0.8333, 0.6667, 0.1107], ["Ga", 0.8333, 0.1667, 0.1107], ["N", 0.1667, 0.6667, 0.1244], ["N", 0.3333, 1.0, 0.1244], ["N", 0.1667, 0.1667, 0.1244], ["N", 0.3333, 0.5, 0.1244], ["N", 0.5, 0.8333, 0.1244], ["N", 0.5, 0.3333, 0.1244], ["N", 0.6667, 0.6667, 0.1244], ["N", 0.8333, 1.0, 0.1244], ["N", 0.6667, 0.1667, 0.1244], ["N", 0.8333, 0.5, 0.1244], ["N", 0.0, 0.8333, 0.1244], ["N", 1.0, 0.3333, 0.1244], ["Ga", 0.1667, 0.6667, 0.1661], ["Ga", 0.3333, 1.0, 0.1661], ["Ga", 0.1667, 0.1667, 0.1661], ["Ga", 0.3333, 0.5, 0.1661], ["Ga", 0.5, 0.8333, 0.1661], ["Ga", 0.5, 0.3333, 0.1661], ["Ga", 0.6667, 0.6667, 0.1661], ["Ga", 0.8333, 1.0, 0.1661], ["Ga", 0.6667, 0.1667, 0.1661], ["Ga", 0.8333, 0.5, 0.1661], ["Ga", 0.0, 0.8333, 0.1661], ["Ga", 1.0, 0.3333, 0.1661], ["N", 0.0, 0.5, 0.1798], ["N", 0.1667, 0.8333, 0.1798], ["N", 0.0, 0.0, 0.1798], ["N", 0.1667, 0.3333, 0.1798], ["N", 0.3333, 0.6667, 0.1798], ["N", 0.3333, 0.1667, 0.1798], ["N", 0.5, 0.5, 0.1798], ["N", 0.6667, 0.8333, 0.1798], ["N", 0.5, 0.0, 0.1798], ["N", 0.6667, 0.3333, 0.1798], ["N", 0.8333, 0.6667, 0.1798], ["N", 0.8333, 0.1667, 0.1798], ["Ga", 0.0, 0.5, 0.2215], ["Ga", 0.1667, 0.8333, 0.2215], ["Ga", 0.0, 0.0, 0.2215], ["Ga", 0.1667, 0.3333, 0.2215], ["Ga", 0.3333, 0.6667, 0.2215], ["Ga", 0.3333, 0.1667, 0.2215], ["Ga", 0.5, 0.5, 0.2215], ["Ga", 0.6667, 0.8333, 0.2215], ["Ga", 0.5, 0.0, 0.2215], ["Ga", 0.6667, 0.3333, 0.2215], ["Ga", 0.8333, 0.6667, 0.2215], ["Ga", 0.8333, 0.1667, 0.2215], ["N", 0.1667, 0.6667, 0.2351], ["N", 0.3333, 1.0, 0.2351], ["N", 0.1667, 0.1667, 0.2351], ["N", 0.3333, 0.5, 0.2351], ["N", 0.5, 0.8333, 0.2351], ["N", 0.5, 0.3333, 0.2351], ["N", 0.6667, 0.6667, 0.2351], ["N", 0.8333, 1.0, 0.2351], ["N", 0.6667, 0.1667, 0.2351], ["N", 0.8333, 0.5, 0.2351], ["N", 0.0, 0.8333, 0.2351], ["N", 1.0, 0.3333, 0.2351], ["H", 0.3333, 1.0, 0.2569], ["H", 0.1667, 0.1667, 0.2569], ["H", 0.3333, 0.5, 0.2569], ["H", 0.5, 0.8333, 0.2569], ["H", 0.6667, 0.6667, 0.2569], ["H", 0.6667, 0.1667, 0.2569], ["H", 0.8333, 0.5, 0.2569], ["H", 0.0, 0.8333, 0.2569], ["H", 1.0, 0.3333, 0.2569], ["Ti", 0.4732, 0.6947, 0.654], ["O", 0.0173, 0.6, 0.8396], ["Ti", 0.7361, 0.4107, 0.9062], ["O", 0.8132, 0.0394, 0.8903], ["Ti", 0.6698, 0.0389, 0.6586], ["O", 0.8478, 0.8861, 0.8396], ["O", 0.7724, 0.2623, 0.7982], ["O", 0.8787, 0.8487, 0.9157], ["O", 0.1649, 0.0368, 0.8304], ["O", 0.5071, 0.5232, 0.9618], ["O", 0.105, 0.3151, 0.9653], ["O", 0.3361, 0.1574, 0.6373], ["B", 0.7385, 0.7871, 0.7799], ["O", 0.8934, 0.3198, 0.8567], ["O", 0.0877, 0.454, 0.7919], ["Ti", 0.0531, 0.4798, 0.8689], ["Ti", 0.1158, 0.3007, 0.799], ["B", 0.5097, 0.2537, 0.95], ["O", 0.8833, 0.4408, 0.6942], ["Ti", 0.0429, 0.4231, 0.9373], ["N", 0.8179, 0.1836, 0.6405], ["O", 0.6487, 0.7041, 0.8017], ["O", 0.4441, 0.858, 0.8778], ["O", 0.2934, 0.3491, 0.9234], ["O", 0.7537, 0.9861, 0.6864], ["B", 0.0503, 0.1875, 0.9514], ["O", 0.6243, 0.8598, 0.637], ["B", 0.7663, 0.8755, 0.6926], ["O", 0.4116, 0.6377, 0.7306], ["O", 0.2945, 0.5892, 0.958], ["O", 0.4454, 0.5217, 0.7687], ["N", 0.1096, 0.1517, 0.7788], ["Ti", 0.441, 0.602, 0.8023], ["B", 0.4092, 0.6518, 0.7018], ["O", 0.4322, 0.0889, 0.8631], ["O", 0.2134, 0.5611, 0.8454], ["Ti", 0.1668, 0.6211, 0.809], ["N", 0.884, 0.8748, 0.7067], ["O", 0.6405, 0.3273, 0.9616], ["O", 0.1081, 0.7151, 0.7824], ["Ti", 0.6722, 0.3403, 0.7869], ["O", 0.6574, 0.7362, 0.6895], ["O", 0.3487, 0.6868, 0.7944], ["O", 0.1846, 0.3094, 0.6387], ["Ti", 0.4609, 0.0689, 0.9028], ["O", 0.7766, 0.7668, 0.9701], ["N", 0.9664, 0.1706, 0.8203], ["Ti", 0.3285, 0.4567, 0.8558], ["O", 0.4904, 0.6766, 0.8434], ["O", 0.4327, 0.9491, 0.9617], ["O", 0.3952, 0.5427, 0.6841], ["Ti", 0.1686, 0.2378, 0.8964], ["O", 0.2539, 0.0397, 0.774], ["B", 0.908, 0.5907, 0.8555], ["O", 0.5619, 0.7272, 0.9246], ["O", 0.5334, 0.2857, 0.8135], ["Ti", 0.7267, 0.7149, 0.9323], ["O", 0.9561, 0.4733, 0.6359], ["Ti", 0.9298, 0.6814, 0.7711], ["Ti", 0.6981, 0.6968, 0.8421], ["B", 0.0194, 0.7868, 0.6487], ["O", 0.6288, 0.0332, 0.8337], ["O", 0.5064, 0.0338, 0.6372], ["O", 0.8909, 0.6181, 0.7281], ["O", 0.2883, 0.8588, 0.823], ["Ti", 0.8856, 0.9341, 0.881], ["O", 0.7633, 0.7191, 0.7581], ["Ti", 0.8098, 0.1885, 0.8294], ["O", 0.7973, 0.1165, 0.9602], ["O", 0.1094, 0.0696, 0.6888], ["O", 0.5183, 0.2445, 0.92], ["O", 0.7454, 0.5514, 0.689], ["Ti", 0.5108, 0.1915, 0.6571], ["O", 0.7193, 0.5508, 0.9207], ["Ti", 0.3955, 0.5375, 0.9361], ["O", 0.689, 0.7483, 0.879], ["Ti", 0.1704, 0.9115, 0.8022], ["O", 0.1418, 0.3542, 0.8733], ["O", 0.0327, 0.0671, 0.9609], ["O", 0.645, 0.3436, 0.8736], ["Ti", 0.5434, 0.4922, 0.6793], ["O", 0.6601, 0.337, 0.6377], ["O", 0.887, 0.7122, 0.6375], ["B", 0.3062, 0.9148, 0.9497], ["O", 0.3838, 0.1896, 0.9627], ["B", 0.015, 0.9289, 0.6905], ["O", 0.305, 0.231, 0.7443], ["O", 0.3001, 0.4211, 0.8155], ["B", 0.4624, 0.5548, 0.7407], ["N", 0.0841, 0.0536, 0.8787], ["O", 0.8151, 0.6271, 0.8461], ["O", 0.1166, 0.5282, 0.9065], ["Ti", 0.1695, 0.1516, 0.6531], ["O", 0.027, 0.021, 0.6343], ["N", 0.9801, 0.8413, 0.7933], ["Ti", 0.7933, 0.1356, 0.9223], ["O", 0.8512, 0.3284, 0.9198], ["O", 0.8036, 0.5268, 0.7886], ["B", 0.8461, 0.5309, 0.7034], ["B", 0.1822, 0.1093, 0.8555], ["O", 0.6382, 0.1722, 0.6795], ["O", 0.1408, 0.8196, 0.6353], ["Ti", 0.827, 0.3482, 0.6577], ["Ti", 0.4939, 0.3048, 0.8503], ["O", 0.0138, 0.2109, 0.9236], ["O", 0.6131, 0.0657, 0.9134], ["N", 0.3002, 0.2553, 0.8614], ["N", 0.5418, 0.5101, 0.7234], ["O", 0.5997, 0.2978, 0.7509], ["Ti", 0.5136, 0.7381, 0.8838], ["O", 0.9043, 0.5381, 0.8824], ["O", 0.3085, 0.9482, 0.9207], ["O", 0.5266, 0.5485, 0.6404], ["O", 0.9973, 0.5068, 0.9626], ["O", 0.5262, 0.4833, 0.8492], ["Ti", 0.4756, 0.314, 0.7277], ["Ti", 0.4489, 0.9494, 0.8449], ["Ti", 0.762, 0.6897, 0.718], ["O", 0.1801, 0.8509, 0.9624], ["O", 0.3305, 0.6587, 0.6334], ["O", 0.7953, 0.9275, 0.7815], ["N", 0.471, 0.3026, 0.6862], ["Ti", 0.9555, 0.0017, 0.8033], ["B", 0.2219, 0.141, 0.7653], ["O", 0.4293, 0.7656, 0.6871], ["O", 0.0346, 0.8299, 0.6773], ["O", 0.3818, 0.5617, 0.8917]]}, "structure_after_r2scan": {"lattice_angstrom": [[9.567, 5.524, 0.0], [-9.567, 5.524, 0.0], [0.0, 0.0, 46.903]], "sites_fractional": [["Ga", 0.0003, 0.5011, 0.598], ["Ga", 0.1643, 0.8322, 0.5973], ["Ga", 0.0029, 0.0019, 0.5957], ["Ga", 0.1712, 0.3338, 0.5998], ["Ga", 0.3318, 0.6667, 0.5952], ["Ga", 0.334, 0.1655, 0.5971], ["Ga", 0.505, 0.5061, 0.6004], ["Ga", 0.6655, 0.8388, 0.5984], ["Ga", 0.4997, 0.0021, 0.5975], ["Ga", 0.6701, 0.3374, 0.5966], ["Ga", 0.8433, 0.6764, 0.6], ["Ga", 0.8372, 0.1717, 0.5998], ["N", 0.1646, 0.6651, 0.5837], ["N", 0.3333, 0.9994, 0.5842], ["N", 0.1713, 0.17, 0.5834], ["N", 0.3373, 0.4994, 0.5848], ["N", 0.4994, 0.8366, 0.5836], ["N", 0.5017, 0.3377, 0.5857], ["N", 0.6717, 0.6727, 0.5863], ["N", 0.8336, 0.0035, 0.5852], ["N", 0.6691, 0.1698, 0.5843], ["N", 0.8345, 0.5052, 0.5847], ["N", 0.002, 0.8369, 0.5826], ["N", 0.0047, 0.3349, 0.5853], ["Ga", 0.1658, 0.6663, 0.5425], ["Ga", 0.3331, 0.9996, 0.5427], ["Ga", 0.1675, 0.1677, 0.5425], ["Ga", 0.3337, 0.4986, 0.5432], ["Ga", 0.5002, 0.8342, 0.5424], ["Ga", 0.5001, 0.3345, 0.5433], ["Ga", 0.6678, 0.6675, 0.5439], ["Ga", 0.833, 0.0006, 0.5432], ["Ga", 0.6673, 0.1669, 0.5429], ["Ga", 0.8338, 0.5016, 0.5431], ["Ga", 0.9999, 0.8333, 0.5422], ["Ga", 0.0009, 0.3332, 0.5435], ["N", 0.0, 0.5, 0.5292], ["N", 0.1667, 0.8333, 0.5292], ["N", 0.0, 0.0, 0.5292], ["N", 0.1667, 0.3333, 0.5292], ["N", 0.3333, 0.6667, 0.5292], ["N", 0.3333, 0.1667, 0.5292], ["N", 0.5, 0.5, 0.5292], ["N", 0.6667, 0.8333, 0.5292], ["N", 0.5, 0.0, 0.5292], ["N", 0.6667, 0.3333, 0.5292], ["N", 0.8333, 0.6667, 0.5292], ["N", 0.8333, 0.1667, 0.5292], ["Ga", 0.0, 0.5, 0.4875], ["Ga", 0.1667, 0.8333, 0.4875], ["Ga", 0.0, 0.0, 0.4875], ["Ga", 0.1667, 0.3333, 0.4875], ["Ga", 0.3333, 0.6667, 0.4875], ["Ga", 0.3333, 0.1667, 0.4875], ["Ga", 0.5, 0.5, 0.4875], ["Ga", 0.6667, 0.8333, 0.4875], ["Ga", 0.5, 0.0, 0.4875], ["Ga", 0.6667, 0.3333, 0.4875], ["Ga", 0.8333, 0.6667, 0.4875], ["Ga", 0.8333, 0.1667, 0.4875], ["N", 0.1667, 0.6667, 0.4738], ["N", 0.3333, 1.0, 0.4738], ["N", 0.1667, 0.1667, 0.4738], ["N", 0.3333, 0.5, 0.4738], ["N", 0.5, 0.8333, 0.4738], ["N", 0.5, 0.3333, 0.4738], ["N", 0.6667, 0.6667, 0.4738], ["N", 0.8333, 1.0, 0.4738], ["N", 0.6667, 0.1667, 0.4738], ["N", 0.8333, 0.5, 0.4738], ["N", 0.0, 0.8333, 0.4738], ["N", 1.0, 0.3333, 0.4738], ["Ga", 0.1667, 0.6667, 0.4321], ["Ga", 0.3333, 1.0, 0.4321], ["Ga", 0.1667, 0.1667, 0.4321], ["Ga", 0.3333, 0.5, 0.4321], ["Ga", 0.5, 0.8333, 0.4321], ["Ga", 0.5, 0.3333, 0.4321], ["Ga", 0.6667, 0.6667, 0.4321], ["Ga", 0.8333, 1.0, 0.4321], ["Ga", 0.6667, 0.1667, 0.4321], ["Ga", 0.8333, 0.5, 0.4321], ["Ga", 0.0, 0.8333, 0.4321], ["Ga", 1.0, 0.3333, 0.4321], ["N", 0.0, 0.5, 0.4184], ["N", 0.1667, 0.8333, 0.4184], ["N", 0.0, 0.0, 0.4184], ["N", 0.1667, 0.3333, 0.4184], ["N", 0.3333, 0.6667, 0.4184], ["N", 0.3333, 0.1667, 0.4184], ["N", 0.5, 0.5, 0.4184], ["N", 0.6667, 0.8333, 0.4184], ["N", 0.5, 0.0, 0.4184], ["N", 0.6667, 0.3333, 0.4184], ["N", 0.8333, 0.6667, 0.4184], ["N", 0.8333, 0.1667, 0.4184], ["Ga", 0.0, 0.5, 0.3767], ["Ga", 0.1667, 0.8333, 0.3767], ["Ga", 0.0, 0.0, 0.3767], ["Ga", 0.1667, 0.3333, 0.3767], ["Ga", 0.3333, 0.6667, 0.3767], ["Ga", 0.3333, 0.1667, 0.3767], ["Ga", 0.5, 0.5, 0.3767], ["Ga", 0.6667, 0.8333, 0.3767], ["Ga", 0.5, 0.0, 0.3767], ["Ga", 0.6667, 0.3333, 0.3767], ["Ga", 0.8333, 0.6667, 0.3767], ["Ga", 0.8333, 0.1667, 0.3767], ["N", 0.1667, 0.6667, 0.3631], ["N", 0.3333, 1.0, 0.3631], ["N", 0.1667, 0.1667, 0.3631], ["N", 0.3333, 0.5, 0.3631], ["N", 0.5, 0.8333, 0.3631], ["N", 0.5, 0.3333, 0.3631], ["N", 0.6667, 0.6667, 0.3631], ["N", 0.8333, 1.0, 0.3631], ["N", 0.6667, 0.1667, 0.3631], ["N", 0.8333, 0.5, 0.3631], ["N", 0.0, 0.8333, 0.3631], ["N", 1.0, 0.3333, 0.3631], ["H", 0.3333, 1.0, 0.3413], ["H", 0.1667, 0.1667, 0.3413], ["H", 0.3333, 0.5, 0.3413], ["H", 0.5, 0.8333, 0.3413], ["H", 0.6667, 0.6667, 0.3413], ["H", 0.6667, 0.1667, 0.3413], ["H", 0.8333, 0.5, 0.3413], ["H", 0.0, 0.8333, 0.3413], ["H", 1.0, 0.3333, 0.3413], ["Ga", 0.9977, 0.5003, 0.0012], ["Ga", 0.169, 0.8334, 0.0], ["Ga", 0.0051, 0.0035, 0.9984], ["Ga", 0.1595, 0.3296, 0.0032], ["Ga", 0.3296, 0.6568, 0.9968], ["Ga", 0.3391, 0.1679, 0.0008], ["Ga", 0.4968, 0.4952, 0.0013], ["Ga", 0.6747, 0.8244, 0.0015], ["Ga", 0.4917, 0.992, 0.9987], ["Ga", 0.6639, 0.3324, 0.0008], ["Ga", 0.8272, 0.674, 0.0007], ["Ga", 0.8249, 0.158, 0.999], ["N", 0.1695, 0.6651, 0.0131], ["N", 0.3326, 0.9991, 0.0149], ["N", 0.1705, 0.1671, 0.014], ["N", 0.329, 0.4952, 0.0139], ["N", 0.5019, 0.8254, 0.0107], ["N", 0.5011, 0.3344, 0.0154], ["N", 0.6587, 0.6579, 0.0168], ["N", 0.8349, 0.9968, 0.0132], ["N", 0.6608, 0.1606, 0.0127], ["N", 0.8313, 0.505, 0.0125], ["N", 0.0012, 0.8352, 0.0126], ["N", 0.9889, 0.328, 0.0145], ["Ga", 0.1681, 0.667, 0.0549], ["Ga", 0.3335, 0.0003, 0.0556], ["Ga", 0.1677, 0.1663, 0.0554], ["Ga", 0.3334, 0.5003, 0.0554], ["Ga", 0.4998, 0.8318, 0.0541], ["Ga", 0.4999, 0.3336, 0.056], ["Ga", 0.6655, 0.6653, 0.057], ["Ga", 0.8342, 0.0001, 0.0551], ["Ga", 0.6656, 0.1653, 0.0547], ["Ga", 0.8327, 0.5009, 0.055], ["Ga", 0.0008, 0.8343, 0.0548], ["Ga", 0.9977, 0.3324, 0.0557], ["N", 0.0, 0.5, 0.069], ["N", 0.1667, 0.8333, 0.069], ["N", 0.0, 0.0, 0.069], ["N", 0.1667, 0.3333, 0.069], ["N", 0.3333, 0.6667, 0.069], ["N", 0.3333, 0.1667, 0.069], ["N", 0.5, 0.5, 0.069], ["N", 0.6667, 0.8333, 0.069], ["N", 0.5, 0.0, 0.069], ["N", 0.6667, 0.3333, 0.069], ["N", 0.8333, 0.6667, 0.069], ["N", 0.8333, 0.1667, 0.069], ["Ga", 0.0, 0.5, 0.1107], ["Ga", 0.1667, 0.8333, 0.1107], ["Ga", 0.0, 0.0, 0.1107], ["Ga", 0.1667, 0.3333, 0.1107], ["Ga", 0.3333, 0.6667, 0.1107], ["Ga", 0.3333, 0.1667, 0.1107], ["Ga", 0.5, 0.5, 0.1107], ["Ga", 0.6667, 0.8333, 0.1107], ["Ga", 0.5, 0.0, 0.1107], ["Ga", 0.6667, 0.3333, 0.1107], ["Ga", 0.8333, 0.6667, 0.1107], ["Ga", 0.8333, 0.1667, 0.1107], ["N", 0.1667, 0.6667, 0.1244], ["N", 0.3333, 1.0, 0.1244], ["N", 0.1667, 0.1667, 0.1244], ["N", 0.3333, 0.5, 0.1244], ["N", 0.5, 0.8333, 0.1244], ["N", 0.5, 0.3333, 0.1244], ["N", 0.6667, 0.6667, 0.1244], ["N", 0.8333, 1.0, 0.1244], ["N", 0.6667, 0.1667, 0.1244], ["N", 0.8333, 0.5, 0.1244], ["N", 0.0, 0.8333, 0.1244], ["N", 1.0, 0.3333, 0.1244], ["Ga", 0.1667, 0.6667, 0.1661], ["Ga", 0.3333, 1.0, 0.1661], ["Ga", 0.1667, 0.1667, 0.1661], ["Ga", 0.3333, 0.5, 0.1661], ["Ga", 0.5, 0.8333, 0.1661], ["Ga", 0.5, 0.3333, 0.1661], ["Ga", 0.6667, 0.6667, 0.1661], ["Ga", 0.8333, 1.0, 0.1661], ["Ga", 0.6667, 0.1667, 0.1661], ["Ga", 0.8333, 0.5, 0.1661], ["Ga", 0.0, 0.8333, 0.1661], ["Ga", 1.0, 0.3333, 0.1661], ["N", 0.0, 0.5, 0.1798], ["N", 0.1667, 0.8333, 0.1798], ["N", 0.0, 0.0, 0.1798], ["N", 0.1667, 0.3333, 0.1798], ["N", 0.3333, 0.6667, 0.1798], ["N", 0.3333, 0.1667, 0.1798], ["N", 0.5, 0.5, 0.1798], ["N", 0.6667, 0.8333, 0.1798], ["N", 0.5, 0.0, 0.1798], ["N", 0.6667, 0.3333, 0.1798], ["N", 0.8333, 0.6667, 0.1798], ["N", 0.8333, 0.1667, 0.1798], ["Ga", 0.0, 0.5, 0.2215], ["Ga", 0.1667, 0.8333, 0.2215], ["Ga", 0.0, 0.0, 0.2215], ["Ga", 0.1667, 0.3333, 0.2215], ["Ga", 0.3333, 0.6667, 0.2215], ["Ga", 0.3333, 0.1667, 0.2215], ["Ga", 0.5, 0.5, 0.2215], ["Ga", 0.6667, 0.8333, 0.2215], ["Ga", 0.5, 0.0, 0.2215], ["Ga", 0.6667, 0.3333, 0.2215], ["Ga", 0.8333, 0.6667, 0.2215], ["Ga", 0.8333, 0.1667, 0.2215], ["N", 0.1667, 0.6667, 0.2351], ["N", 0.3333, 1.0, 0.2351], ["N", 0.1667, 0.1667, 0.2351], ["N", 0.3333, 0.5, 0.2351], ["N", 0.5, 0.8333, 0.2351], ["N", 0.5, 0.3333, 0.2351], ["N", 0.6667, 0.6667, 0.2351], ["N", 0.8333, 1.0, 0.2351], ["N", 0.6667, 0.1667, 0.2351], ["N", 0.8333, 0.5, 0.2351], ["N", 0.0, 0.8333, 0.2351], ["N", 1.0, 0.3333, 0.2351], ["H", 0.3333, 1.0, 0.2569], ["H", 0.1667, 0.1667, 0.2569], ["H", 0.3333, 0.5, 0.2569], ["H", 0.5, 0.8333, 0.2569], ["H", 0.6667, 0.6667, 0.2569], ["H", 0.6667, 0.1667, 0.2569], ["H", 0.8333, 0.5, 0.2569], ["H", 0.0, 0.8333, 0.2569], ["H", 1.0, 0.3333, 0.2569], ["Ti", 0.4756, 0.6864, 0.6546], ["O", 0.0287, 0.5922, 0.8394], ["Ti", 0.7463, 0.408, 0.9054], ["O", 0.8086, 0.024, 0.8911], ["Ti", 0.6705, 0.0316, 0.6589], ["O", 0.8572, 0.8781, 0.8402], ["O", 0.7837, 0.2489, 0.7971], ["O", 0.8898, 0.8435, 0.9156], ["O", 0.1706, 0.0271, 0.8305], ["O", 0.5093, 0.5146, 0.9619], ["O", 0.1053, 0.3113, 0.9648], ["O", 0.3407, 0.1586, 0.6375], ["B", 0.7528, 0.7803, 0.7802], ["O", 0.9012, 0.3109, 0.8561], ["O", 0.0981, 0.4466, 0.7918], ["Ti", 0.0615, 0.4707, 0.8685], ["Ti", 0.1254, 0.2924, 0.7986], ["B", 0.512, 0.2577, 0.9504], ["O", 0.8858, 0.4278, 0.6949], ["Ti", 0.0429, 0.4152, 0.9368], ["N", 0.8187, 0.1763, 0.6404], ["O", 0.6608, 0.6969, 0.8017], ["O", 0.4513, 0.8443, 0.8773], ["O", 0.2937, 0.3438, 0.9241], ["O", 0.7493, 0.9764, 0.687], ["B", 0.0508, 0.183, 0.9509], ["O", 0.6255, 0.8531, 0.6372], ["B", 0.7663, 0.8678, 0.6931], ["O", 0.4247, 0.6315, 0.7315], ["O", 0.3065, 0.5923, 0.9583], ["O", 0.456, 0.5086, 0.7689], ["N", 0.1259, 0.1444, 0.7795], ["Ti", 0.4516, 0.5915, 0.8022], ["B", 0.4162, 0.6427, 0.7027], ["O", 0.4377, 0.0803, 0.8628], ["O", 0.2236, 0.5522, 0.8454], ["Ti", 0.1789, 0.6131, 0.8088], ["N", 0.8863, 0.8708, 0.7064], ["O", 0.6426, 0.3255, 0.9621], ["O", 0.1199, 0.7075, 0.7825], ["Ti", 0.686, 0.3307, 0.7862], ["O", 0.6611, 0.7273, 0.6898], ["O", 0.3605, 0.6769, 0.7941], ["O", 0.1831, 0.3052, 0.6383], ["Ti", 0.4662, 0.0826, 0.9027], ["O", 0.7811, 0.7596, 0.9694], ["N", 0.9785, 0.1642, 0.8202], ["Ti", 0.3363, 0.4483, 0.8558], ["O", 0.5018, 0.6676, 0.8432], ["O", 0.4394, 0.953, 0.9614], ["O", 0.4011, 0.5337, 0.6848], ["Ti", 0.1762, 0.2326, 0.8964], ["O", 0.2686, 0.0315, 0.7748], ["B", 0.918, 0.583, 0.8547], ["O", 0.5703, 0.7203, 0.9244], ["O", 0.5477, 0.2777, 0.8129], ["Ti", 0.736, 0.7101, 0.9318], ["O", 0.9563, 0.4671, 0.6361], ["Ti", 0.943, 0.6721, 0.7705], ["Ti", 0.7079, 0.6877, 0.8419], ["B", 0.0217, 0.7857, 0.6488], ["O", 0.639, 0.0243, 0.8345], ["O", 0.5087, 0.029, 0.6371], ["O", 0.9018, 0.6116, 0.728], ["O", 0.2998, 0.8484, 0.8233], ["Ti", 0.8912, 0.9266, 0.8814], ["O", 0.7754, 0.7124, 0.7581], ["Ti", 0.8183, 0.1785, 0.829], ["O", 0.7988, 0.1153, 0.9599], ["O", 0.1092, 0.0704, 0.6889], ["O", 0.5204, 0.2533, 0.9204], ["O", 0.7568, 0.5473, 0.6889], ["Ti", 0.5147, 0.1868, 0.6573], ["O", 0.7285, 0.5467, 0.9203], ["Ti", 0.4012, 0.5343, 0.9363], ["O", 0.699, 0.7371, 0.8791], ["Ti", 0.1823, 0.9023, 0.8025], ["O", 0.1482, 0.3445, 0.8725], ["O", 0.032, 0.0629, 0.9608], ["O", 0.6489, 0.3304, 0.8737], ["Ti", 0.5523, 0.4885, 0.6795], ["O", 0.663, 0.3311, 0.6377], ["O", 0.8884, 0.7127, 0.6378], ["B", 0.3129, 0.9166, 0.9492], ["O", 0.3851, 0.1905, 0.9629], ["B", 0.0178, 0.9292, 0.6905], ["O", 0.3173, 0.2202, 0.7443], ["O", 0.3094, 0.4116, 0.8157], ["B", 0.4746, 0.5474, 0.7411], ["N", 0.0882, 0.0489, 0.8783], ["O", 0.8243, 0.6168, 0.8447], ["O", 0.1241, 0.5188, 0.9062], ["Ti", 0.1723, 0.1499, 0.653], ["O", 0.034, 0.0161, 0.634], ["N", 0.9929, 0.8338, 0.7927], ["Ti", 0.7931, 0.1274, 0.9218], ["O", 0.8563, 0.3228, 0.9189], ["O", 0.8176, 0.5169, 0.788], ["B", 0.8538, 0.5223, 0.7037], ["B", 0.1886, 0.1009, 0.8557], ["O", 0.6405, 0.1647, 0.6797], ["O", 0.1409, 0.812, 0.6351], ["Ti", 0.8296, 0.3408, 0.6579], ["Ti", 0.5025, 0.2973, 0.8493], ["O", 0.0154, 0.2039, 0.9229], ["O", 0.6167, 0.0721, 0.9118], ["N", 0.3091, 0.2458, 0.8618], ["N", 0.5543, 0.5041, 0.7236], ["O", 0.6145, 0.2905, 0.7503], ["Ti", 0.524, 0.7293, 0.8835], ["O", 0.9117, 0.5307, 0.8818], ["O", 0.3168, 0.9519, 0.9202], ["O", 0.5298, 0.543, 0.6405], ["O", 0.0015, 0.5033, 0.962], ["O", 0.5368, 0.4748, 0.8489], ["Ti", 0.4882, 0.3081, 0.728], ["Ti", 0.4582, 0.9408, 0.8457], ["Ti", 0.7719, 0.6838, 0.7179], ["O", 0.1861, 0.8491, 0.9617], ["O", 0.334, 0.6523, 0.6338], ["O", 0.8118, 0.9206, 0.7824], ["N", 0.4819, 0.2995, 0.6867], ["Ti", 0.97, 0.9927, 0.8046], ["B", 0.2365, 0.1323, 0.7658], ["O", 0.4306, 0.7539, 0.6879], ["O", 0.0419, 0.8334, 0.677], ["O", 0.3914, 0.5525, 0.8913]]}, "definitions": "The barrier for holes is the channel's valence edge less the insulator's, and that for electrons is the insulator's conduction edge less the channel's. By our own rule, the glass's valence edge passes over one filled level for every 20 anions, which in oxides usually puts it 0.2 to 0.7 eV under the highest, and with nitrogen can put it further. Its conduction edge passes over up to as many empty levels that are spread over fewer than ten atoms.", "run_times": ["r²SCAN and HSE06 on the channel's crystal (4 atoms): 11 s on 16 vCPUs (Intel Xeon).", "melt, quench and vibrations of the glass with PET-MAD, 6 runs (111 atoms): 938 to 2,331 s each on 4 vCPUs (AMD EPYC, Intel Xeon).", "r²SCAN relaxation of the glass in the DFT code, 6 runs (111 atoms): 244 to 857 s each on 16 vCPUs (AMD EPYC, Intel Xeon).", "levels of the glass in the DFT code, once with HSE06 and twice with dielectric-dependent PBE0, 6 runs (111 atoms): 307 to 549 s each on 16 vCPUs (AMD EPYC, Intel Xeon).", "melt and quench of the insulator on the channel with PET-MAD, 10 runs (295 atoms): 966 to 1,908 s each on 16 vCPUs (AMD EPYC, Intel Xeon).", "r²SCAN relaxation of the stack in the DFT code, 10 runs (385 atoms): 382 to 1,421 s each on 16 vCPUs (AMD EPYC, Intel Xeon)."]}